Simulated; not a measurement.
{"formula": "Ba3Ga2Ge2", "space_group": "C2/m", "property": "optical response and colour of a metal", "method": {"name": "r²SCAN", "program": "dft", "known_error": "In our tests on 21 metals, its reflectance near 633 nm missed the measured one by 4 percentage points in the median, but by 19 to 28 in copper, TiN and AuAl₂, and in an earlier test by 38 in VN."}, "notes": ["The spectrum is that of independent particles, without local fields or spin–orbit coupling. The free electrons' damping isn't calculated, but taken as 0.1 eV. The transitions between bands are smeared by 0.1 eV, and their lifetimes, which would smooth peaks and dips, are left out.", "A reflectance is a flat surface's at normal incidence, and the colour is that of its mirror reflection in daylight. They and ε are means over polarisations. The film is free-standing and has that mean ε, and the sunlight is AM1.5G. The sphere is far smaller than the wavelength, and a value for a range is a mean over photon energy.", "The lowest plasmon is taken as the first energy at which ε₁ rises through zero with an ε₂ under 2, or under 5 if that zero is sharp. The strongest peak of energy loss can lie far higher. Over 8 eV ε₁ often grazes zero, so the plasmon can be many eV wide, and another zero could have counted. Its energy hasn't been tested against measurement."], "caution": "The crystal's structure or ground state is in some doubt; see the notes after the results.", "values": {"unscreened_plasma_energy_of_free_electrons_eV": 2.06, "least_unscreened_plasma_energy_over_polarisations_eV": 1.48, "polarisation_of_plasmon_and_onset": "in the direction in which the crystal conducts best", "lowest_plasmon_eV": 10.47, "interband_onset_eV": null, "reflectance_percent": {"450 nm": 44, "550 nm": 42, "633 nm": 40, "650 nm": 40}, "permittivity_at_633_nm": {"ε1": 8.1, "ε2": 13}, "interband_ε2": {"0.5 eV": 23, "0.75 eV": 21, "1 eV": 14, "1.25 eV": 11, "1.5 eV": 12, "2 eV": 13, "3 eV": 13, "5 eV": 6.2}, "colour_CIELAB": {"L*": 71, "a*": -2, "b*": -2, "C*": 3}, "sunlight_absorbed_by_an_opaque_piece_percent": 57, "daylight_through_a_10_nm_film_percent": 32, "width_of_hyperbolic_range_eV": 0.0, "absorption_of_a_small_sphere_in_water_um2_per_um3": {"400 to 700 nm": 14, "700 to 1350 nm": 6.2}, "mean_interband_ε2_from_800_to_2500_nm": 16}, "structure": {"cell": {"a": 12.422, "b": 4.785, "c": 8.187, "beta": 115.17}, "sites": [["Ba", "2a", 0, 0, 0], ["Ba", "4i", 0.177, 0, 0.6129], ["Ga", "4i", 0.2972, 0, 0.0738], ["Ge", "4i", 0.4965, 0, 0.6621]], "relaxed_in": "r²SCAN", "starting_structure": "a calculated one from the Alexandria database"}, "ground_state": {"method": "r²SCAN", "program": "dft", "energy_above_hull_meV_per_atom": 84, "magnetic_order": "none"}, "notes_on_the_results": {"notes": ["The free electrons' plasma energy is 2.06 eV (2.4 along b, 2.2 at 43° from c and 1.5 at 18° from a). The plasmon is given for light polarised in the direction in which the crystal conducts best. That polarisation's ε₁ first rises through zero at 0.86 eV, but with an ε₂ of 17 that is too damped to count as a plasmon. The lowest zero that is sharp, or has little loss, is the plasmon at 10.47 eV.", "Up to 8 eV, the mean ε₂ of the transitions between bands has a local peak of 14 at 2.5 eV. For light polarised in the direction in which the crystal conducts best, the ε₂ of the transitions between bands is already over 1 at 0.3 eV, the lowest energy that is looked at, so no onset is given. A clear window, in which it stays under 1 just above the plasmon, is looked for only where the plasmon lies under 5 eV.", "At 633 nm, depending on the polarisation, the reflectance runs from 35 to 43%, a contrast of 9 points by the unrounded values.", "The absorption of a small sphere of it in water has no strong, clear peak between 0.5 and 5 eV, but rises to 84 μm² per μm³ by 5 eV. The sphere's plasmon needs ε₁ near −3.5 and a small ε₂.", "From 3.16 eV to 4.36 eV, ε₁ is negative for one polarisation and positive for another, and that is the widest of several such stretches. But to count as hyperbolic it has to be larger in size than ε₂ in both, and no such range is 0.05 eV wide. Within that stretch it comes nearest at 3.64 eV, where ε is −5.8 + 11i at 51° from c and 2.3 + 9.8i at 26° from a.", "The remaining notes are on the crystal's structure and ground state.", "The crystal lies 84 meV per atom above another structure of this formula, one built by analogy with a form of Ba₃Al₂Ge₂, in space group Immm."]}, "run_times": {"this_property": ["r²SCAN single point with independent-particle optics (7 atoms, 288 k-points, 118 bands, k·p interpolation between the k-points): 3.6 min on 4 vCPUs (Intel Xeon)."]}}